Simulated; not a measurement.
{"formula": "Zr8Co2Ru", "space_group": "C2/m", "property": "orbital make-up of the electronic states", "method": {"name": "r²SCAN, with Löwdin's projections of the states", "program": "our DFT code", "known_error": "In our tests on 61 crystals, our DFT code and VASP agreed within 0.05 eV on a centre and 1 point on a share nine times in ten, but another choice of orbitals often changes a share by 10 to 60% of itself, and typically moves a centre by 0.1 eV, or by 0.3 for an early metal's d and 0.7 for a metal's p."}, "notes": ["Our DFT code projects the states on free atoms' orbitals, made orthogonal by Löwdin's method, and our own script averages over energy, so counts and shares are approximate.", "A shell's centre is the mean energy of the middle 80% of its filled states, over all its element's atoms, and its marks are the means around their 10% and 90% points. Its count includes its share of the bonds, so a formally empty shell has one too.", "Energies are from the Fermi level, and states are counted down to −12 eV, or −17 for Zr 4d. A shell may have gaps between its marks, so its centre is a mean and needn't be a level. Weight in a distant band can pull a mark far out, and the centre too.", "Densities of states are of both spins, and are converged to about 5%, except beside narrow peaks and in dips. Those at the Fermi level are averaged over about 0.1 eV, so beside a steep edge they take in its tail.", "The rest of the states lies in shells that aren't named, such as most elements' outer s, or in no orbital, as between the atoms. Most metals' empty p shells aren't projected on, so their neighbours' counts and shares take in part of that weight.", "The remaining notes are on the crystal's structure and ground state.", "r²SCAN puts the magnetic metals Cr, Fe and Co too low in energy beside many of their compounds, so one that has been made can seem unstable, most of all where that element is among its competing phases."], "values": {"filled_shells": {"Zr 4d": {"electrons_per_atom": 3.1, "centre_eV": -1.91, "lower_mark_eV": -3.4, "upper_mark_eV": -0.4}, "Co 3d": {"electrons_per_atom": 7.9, "centre_eV": -1.98, "lower_mark_eV": -2.9, "upper_mark_eV": -0.9}, "Ru 4d": {"electrons_per_atom": 7.4, "centre_eV": -2.61, "lower_mark_eV": -3.4, "upper_mark_eV": -1.3}}, "states_at_the_fermi_level_per_eV_per_atom": 0.73, "mean_states_per_eV_per_atom_in_ranges_from_the_fermi_level": {"−1.5 to 0 eV": 0.96, "−0.3 to 0 eV": 0.87, "0 to 0.3 eV": 0.63, "0 to 1.5 eV": 1.13}, "shares_at_the_fermi_level_percent": {"Zr 4d": 69, "Co 3d": 11, "Ru 4d": 4, "the rest": 16}, "states_at_the_fermi_level_per_eV_per_atom_of_its_element": {"Zr 4d": 0.69, "Co 3d": 0.45, "Ru 4d": 0.33}}, "structure": {"cell": {"a": 16.52, "b": 4.658, "c": 6.002, "beta": 109.86}, "sites": [["Zr", "4i", 0.0922, 0, 0.4763], ["Zr", "4i", 0.1766, 0, 0.0116], ["Zr", "4i", 0.3017, 0, 0.6554], ["Zr", "4i", 0.4682, 0, 0.2204], ["Co", "4i", 0.3296, 0, 0.2618], ["Ru", "2a", 0, 0, 0]], "relaxed_in": "r²SCAN", "starting_structure": "a calculated one from the Alexandria database"}, "ground_state": {"method": "r²SCAN", "program": "our DFT code", "energy_above_hull_meV_per_atom": 73, "magnetic_order": "none"}, "notes_on_the_results": {"notes": ["Within 1.5 eV of the Fermi level the density of states, per eV and atom and averaged over about 0.1 eV, is highest (1.53) at +1.20 eV. Within 1.5 eV of the Fermi level it is lowest (0.60) at +0.15 eV."]}, "run_times": {"this_property": ["Our DFT code, r²SCAN single point with density of states (11 atoms, 448 k-points, 2,700-point k-mesh for the density of states): 70 s on 16 vCPUs (AMD EPYC)."]}}